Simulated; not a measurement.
{"formula": "Sc2Rh5GaB2", "space_group": "P4/mbm", "property": "Seebeck coefficient against doping and temperature", "of": {"carriers": "electrons"}, "method": {"name": "Boltzmann equation at a constant relaxation time, on r²SCAN's bands with spin–orbit coupling", "program": "The DFT code and BoltzTraP2 26.3.1", "known_error": "In our tests on six undoped semimetals at 300 K, it had the wrong sign in four, and missed the measured coefficients by 9 to 177 μV/K. In later tests with the DFT code on ScAs and WSi₂, whose bands overlap by over 1 eV, it had the right signs, and missed their small coefficients by up to 7 μV/K. Our only test on a doped crystal whose bands overlap by over 0.1 eV in r²SCAN was Cu₃SbSe₄, which is really a semiconductor, and there it missed measured coefficients by up to 340 μV/K. Our checks add no k-points between the lines that a note describes, so a value can occasionally be off by several times what they show, above all where many bands cross near an edge, as in a supercell."}, "notes": ["Each mass is that of one parabolic band with as many electrons and the same conductivity or Seebeck coefficient. Those are of the electrons alone, and count the undoped crystal's own among them. The Seebeck mass is null where no such band was found.", "The values without an axis are for grains of all orientations side by side.", "While one sign of carrier conducts, the coefficient depends on how the relaxation time changes with energy, and not on its length. The second set of values has scattering in proportion to the density of states, which in doped crystals missed measurements by more, nearly always falling short, and sometimes had the wrong sign. Among undoped semimetals it had the measured sign in CoSi, NbP, NbAs, TaAs and ScAs, but on r²SCAN's bands not in Fe₂VAl.", "Doping only moves the Fermi level in the static crystal's bands, which is crude at 10²¹ per cm³. Phonon drag and polarons are left out, and whether the crystal can be so doped or so heated isn't calculated."], "caution": "Some of these results are doubtful; see the notes after them.", "structure": {"cell": {"a": 9.256, "c": 3.06}, "sites": [["Sc", "4g", 0.1746, 0.6746, 0], ["Rh", "2c", 0, 0.5, 0.5], ["Rh", "8j", 0.0711, 0.2164, 0.5], ["Ga", "2a", 0, 0, 0], ["B", "4g", 0.3753, 0.8753, 0]], "relaxed_in": "r²SCAN", "starting_structure": "a measured one from the Crystallography Open Database"}, "values": {"net_doping_per_cm3": [1e+18, 1e+19, 1e+20, 1e+21], "seebeck_coefficient_microvolt_per_K": {"300 K": [24, 24, 24, 27], "600 K": [38, 38, 39, 39], "900 K": [40, 40, 40, 34]}, "seebeck_coefficient_with_scattering_by_density_of_states_microvolt_per_K": {"300 K": [-3, -3, -3, -4], "600 K": [-6, -6, -6, -2], "900 K": [-7, -7, -6, -4]}, "seebeck_coefficient_by_axis_microvolt_per_K": {"a": {"300 K": [38, 38, 38, 50], "600 K": [65, 66, 67, 82], "900 K": [80, 80, 81, 88]}, "c": {"300 K": [14, 14, 14, 13], "600 K": [19, 19, 19, 14], "900 K": [13, 13, 12, 4]}}, "conductivity_over_relaxation_time_1e18_per_ohm_m_s": {"300 K": [130, 130, 130, 110], "600 K": [130, 130, 130, 110], "900 K": [130, 130, 120, 110]}, "conductivity_over_relaxation_time_by_axis_1e18_per_ohm_m_s": {"a": {"300 K": [85, 85, 83, 60], "600 K": [81, 80, 79, 59], "900 K": [77, 77, 75, 60]}, "c": {"300 K": [230, 230, 220, 200], "600 K": [220, 220, 220, 200], "900 K": [220, 220, 220, 210]}}, "undoped_seebeck_coefficient_microvolt_per_K": {"300 K": 24, "600 K": 38, "900 K": 40}, "undoped_seebeck_coefficient_with_scattering_by_density_of_states_microvolt_per_K": {"300 K": -3, "600 K": -6, "900 K": -7}, "undoped_seebeck_coefficient_by_axis_microvolt_per_K": {"a": {"300 K": 38, "600 K": 65, "900 K": 80}, "c": {"300 K": 14, "600 K": 19, "900 K": 13}}, "undoped_conductivity_over_relaxation_time_1e18_per_ohm_m_s": {"300 K": 130, "600 K": 130, "900 K": 130}, "undoped_conductivity_over_relaxation_time_by_axis_1e18_per_ohm_m_s": {"a": {"300 K": 85, "600 K": 81, "900 K": 77}, "c": {"300 K": 230, "600 K": 220, "900 K": 220}}, "undoped_carriers_of_each_sign_per_cm3": {"300 K": 1.4e+21, "600 K": 1.5e+21, "900 K": 1.7e+21}, "fermi_level_above_the_conduction_band_bottom_eV": {"300 K": [0.23, 0.23, 0.24, 0.29], "600 K": [0.24, 0.24, 0.25, 0.3], "900 K": [0.26, 0.26, 0.26, 0.31]}, "conductivity_mass_in_electron_masses": {"300 K": [0.67, 0.68, 0.69, 0.8], "600 K": [0.72, 0.72, 0.73, 0.83], "900 K": [0.79, 0.79, 0.8, 0.88]}, "seebeck_mass_in_electron_masses": {"300 K": [0.25, 0.25, 0.24, null], "600 K": [0.49, 0.49, 0.48, 0.49], "900 K": [0.74, 0.74, 0.74, 0.82]}, "overlap_of_these_bands_eV": 0.44}, "ground_state": {"method": "r²SCAN", "program": "dft", "energy_above_hull_meV_per_atom": 0, "magnetic_order": "none"}, "notes_on_the_results": {"notes": ["The undoped crystal's own electrons and holes change the coefficient by 10 μV/K or more up to 10²¹ per cm³ at 300 K, up to 10²¹ at 600 K and up to 10²¹ at 900 K, and the second set's often at heavier doping and lower temperature too. Those values, of which some even have their sign reversed, hang on the overlap, and on giving electrons and holes the same relaxation time. r²SCAN can close a real gap.", "The bands have an overlap of 0.44 eV, against an overlap of 0.43 eV without spin–orbit coupling. A narrow gap or an overlap can change much with the method, and these results with it.", "Within 0.3 eV of their bottom, the conduction bands have minima at a point near k = (0.46, 0.25, 0.47) (2 valleys), at a point near k = (0.5, 0.21, 0.48) (8 valleys, 0.01 eV higher) and at a point near k = (0, 0, 0.48) (one valley, 0.02 eV higher). Here k is in the reciprocal axes of the conventional cell. Valleys with a barrier of under 15 meV between them count as one. Where two bands cross, the interpolation can make the crossing look like a valley.", "The sums count the calculated bands' states within 1.2 eV of the band edges, with BoltzTraP2's limit on the Fermi function's argument (fd._FD_XMAX) set to 60. For the second set, our script finds the mean squared velocity at each energy in bins of 0.005 meV, on up to eight randomly shifted k-meshes.", "BoltzTraP2 interpolated the bands from 1,928 k-points that symmetry leaves distinct, and misses further points near the edges by about 3 meV. The crystal's lattice planes lie up to 9.3 Å apart, so each k-point near a band edge was put on a line of 12 across the zone, at right angles to those planes. As a check, the sums were repeated with lines of half as many, and on a coarser mesh of the interpolated bands, each time with other random shifts. That changes the given tables of Seebeck coefficients and conductivities by 2% or less, with a coefficient's size taken as at least 86 μV/K and at most 500.", "If the real crystal has a gap, even HSE06 may leave it too narrow or closed, since the structure was relaxed without one, which can move the bonds that set it.", "The undoped values hang on the overlap, and the coefficient above all on the assumption that electrons and holes have the same relaxation time. At 300, 600 and 900 K the two sets disagree even in its sign, so the bands alone don't settle it.", "No doping that was calculated gives the coefficient the carriers' own sign, so they have no power factor."]}, "run_times": {"this_property": ["r²SCAN+SOC single point with band energies, 6 runs (20 atoms, 224 k-points): from 37 s (bands at 27 k-points) to 1.8 min (bands at 123 k-points) on 16 vCPUs (AMD EPYC), summing to 7.9 min.", "r²SCAN+SOC single point with band energies, 9 runs (20 atoms, 224 k-points): from 2.6 min (bands at 147 k-points) to 8.0 min (bands at 146 k-points) on 16 vCPUs (Intel Xeon), summing to 40 min.", "BoltzTraP2, band interpolation and Boltzmann transport, 3 runs (20 atoms, 23 bands): from 59 s (1,529 irreducible k-points) to 99 s (1,928 irreducible k-points) on 4 vCPUs, summing to 3.6 min.", "BoltzTraP2, band interpolation and search for valleys (20 atoms, 23 bands, 616 irreducible k-points): 10 s on 4 vCPUs (Intel Xeon).", "Together these used 13 vCPU-hours."]}}